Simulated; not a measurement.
{"formula": "Ag3SnTe4", "space_group": "Pmn2_1", "property": "electric field gradients and quadrupole couplings", "method": {"name": "r²SCAN+rVV10", "program": "dft", "known_error": "In our tests on 74 crystals, 83 quadrupole couplings of various elements lay typically 10% from the measured ones, and within 25% four times in five, though small ones can be far off."}, "notes": ["The gradients are for atoms at rest. Vzz is the tensor's principal value of largest size. A site's number counts its element's sites in the structure's order.", "Spin–orbit coupling is left out, which can move the gradients at and beside Sn and Te. In our tests it moved some heavy elements' by next to nothing, and Bi's in Bi₂Se₃ by over half."], "caution": "Some of these results are doubtful; see the notes after them.", "structure": {"cell": {"a": 8.823, "b": 7.759, "c": 7.495}, "sites": [["Ag", "2a", 0, 0.1604, 0], ["Ag", "4b", 0.2483, 0.3297, 0.4923], ["Sn", "2a", 0, 0.8343, 0.499], ["Te", "2a", 0, 0.1678, 0.634], ["Te", "2a", 0, 0.8303, 0.1272], ["Te", "4b", 0.2473, 0.3397, 0.1275]], "relaxed_in": "r²SCAN+rVV10", "starting_structure": "a calculated one from the Alexandria database"}, "values": {"sites": {"Ag1": {"Vzz_1e21_V_per_m2": -1.12, "asymmetry": 0.91, "Vzz_axis": "at 51° to its shortest bond (to Te)"}, "Ag2": {"Vzz_1e21_V_per_m2": -2.04, "asymmetry": 0.75, "Vzz_axis": "towards a neighbouring Te"}, "Sn": {"Vzz_1e21_V_per_m2": 0.37, "asymmetry": 0.91}, "Te1": {"Vzz_1e21_V_per_m2": 37.5, "asymmetry": 0.22}, "Te2": {"Vzz_1e21_V_per_m2": 39.2, "asymmetry": 0.05}, "Te3": {"Vzz_1e21_V_per_m2": 38.7, "asymmetry": 0.17}}}, "ground_state": {"method": "r²SCAN+rVV10", "program": "dft", "energy_above_hull_meV_per_atom": 51, "magnetic_order": "none"}, "notes_on_the_results": {"notes": ["At Ag1, a coarser mesh of k-points changes the gradient by 12%.", "By Löwdin's projections, Ag1's d orbitals hold 9.85 electrons, and dxy + dx²−y² − (dxz + dyz)/2 − dz² is −0.01, with z along the axis of Vzz; Ag2's d orbitals hold 9.85 electrons, and dxy + dx²−y² − (dxz + dyz)/2 − dz² is 0.00, with z along the axis of Vzz. These counts move charge from anions to cations, so they compare only between sites with like neighbours, and to about 0.03 electron. A positive imbalance makes Vzz more positive, but uneven p orbitals, which aren't counted, often outweigh it.", "At Sn, Te1, Te2 and Te3, a coarser mesh of k-points may change the gradient by up to a quarter, or by 0.04 × 10²¹ V/m² where it is small.", "Where the asymmetry is near 1, Vzz's sign and axis say little.", "The remaining notes are on the crystal's structure and ground state.", "Another structure of this formula, one from Alexandria in space group I-42m, lies 6 meV per atom below the crystal."]}, "run_times": {"this_property": ["r²SCAN+rVV10 single point with electric field gradients, 2 runs (16 atoms): 22 s (200 k-points) and 66 s (360 k-points) on 16 vCPUs.", "r²SCAN+rVV10 single point (16 atoms, 200 k-points): 92 s on 16 vCPUs (Intel Xeon).", "Together these used 48 vCPU-minutes."]}}